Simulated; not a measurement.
{"formula": "Yb2Sn", "space_group": "P6_3/mmc", "property": "optical response and colour of a metal", "method": {"name": "r²SCAN", "program": "dft", "known_error": "In our tests on 21 metals, its reflectance near 633 nm missed the measured one by 4 percentage points in the median, but by 19 to 28 in copper, TiN and AuAl₂, and in an earlier test by 38 in VN."}, "notes": ["The spectrum is that of independent particles, without local fields or spin–orbit coupling. The free electrons' damping isn't calculated, but taken as 0.1 eV. The transitions between bands are smeared by 0.1 eV, and their lifetimes, which would smooth peaks and dips, are left out.", "A reflectance is a flat surface's at normal incidence, and the colour is that of its mirror reflection in daylight. They and ε are means over polarisations. The film is free-standing and has that mean ε, and the sunlight is AM1.5G. The sphere is far smaller than the wavelength, and a value for a range is a mean over photon energy.", "Correlation, which makes the electrons of a narrow f band heavier, is left out, so the real plasma energies are probably lower. r²SCAN misplaces the f levels of Yb, so the transitions from or to them are unreliable.", "The lowest plasmon is taken as the first energy at which ε₁ rises through zero with an ε₂ under 2, or under 5 if that zero is sharp. The strongest peak of energy loss can lie far higher. Over 8 eV ε₁ often grazes zero, so the plasmon can be many eV wide, and another zero could have counted. Its energy hasn't been tested against measurement.", "The remaining notes are on the crystal's structure and ground state.", "r²SCAN binds trivalent Yb too weakly, by about 0.6 eV for each Yb atom beyond its usual error, and divalent YbCl₂ by 0.4, in our tests against measurement. It also puts Yb's filled 4f levels too high, which narrows the gap of a compound of divalent Yb or closes it."], "caution": "The crystal's structure or ground state is in some doubt; see the notes after the results.", "structure": {"cell": {"a": 5.323, "c": 6.847}, "sites": [["Yb", "2a", 0, 0, 0], ["Yb", "2c", "1/3", "2/3", 0.25], ["Sn", "2d", "1/3", "2/3", 0.75]], "relaxed_in": "r²SCAN", "starting_structure": "a measured one from the Crystallography Open Database"}, "values": {"unscreened_plasma_energy_of_free_electrons_eV": 1.68, "polarisation_of_plasmon_and_onset": "none, as they are those of the mean ε", "lowest_plasmon_eV": 12.38, "interband_onset_eV": null, "reflectance_percent": {"450 nm": 55, "550 nm": 53, "633 nm": 48, "650 nm": 47}, "permittivity_at_633_nm": {"ε1": 9.0, "ε2": 19}, "interband_ε2": {"0.5 eV": 40, "0.75 eV": 36, "1 eV": 23, "1.25 eV": 19, "1.5 eV": 16, "2 eV": 19, "3 eV": 11, "5 eV": 7.1}, "colour_CIELAB": {"L*": 78, "a*": -4, "b*": -3, "C*": 5}, "sunlight_absorbed_by_an_opaque_piece_percent": 49, "daylight_through_a_10_nm_film_percent": 21, "width_of_hyperbolic_range_eV": 0.0, "absorption_of_a_small_sphere_in_water_um2_per_um3": {"400 to 700 nm": 16, "700 to 1350 nm": 6.0}, "mean_interband_ε2_from_800_to_2500_nm": 27}, "ground_state": {"method": "r²SCAN", "program": "dft", "energy_above_hull_meV_per_atom": 0, "magnetic_order": "none"}, "notes_on_the_results": {"notes": ["The mean ε₁ first rises through zero at 0.18 eV, but with an ε₂ of 74 that is too damped to count as a plasmon. The lowest zero that is sharp, or has little loss, is the plasmon at 12.38 eV.", "Up to 8 eV, the mean ε₂ of the transitions between bands has a local peak of 23 at 2.3 eV. It is already over 1 at 0.3 eV, the lowest energy that is looked at, so no onset is given. A clear window, in which it stays under 1 just above the plasmon, is looked for only where the plasmon lies under 5 eV.", "Between 0.5 and 5 eV, a small sphere of it in water absorbs with its most prominent peak at 3.72 eV, where its cross-section for each volume is 48 μm² per μm³ and ε is −0.81 + 5.7i. By 5 eV that cross-section has risen further, to 73. The sphere's plasmon needs ε₁ near −3.5 and a small ε₂.", "From 4.25 eV to 4.66 eV, ε₁ is negative for one polarisation and positive for another, and that is the widest of several such stretches. But to count as hyperbolic it has to be larger in size than ε₂ in both, and no such range is 0.05 eV wide. Within that stretch it comes nearest at 4.48 eV, where ε is −2.2 + 7.3i across c and 2.0 + 7.5i along c.", "The remaining notes are on the crystal's structure and ground state.", "One compound that might be among its lowest competing phases, Yb₅Sn₃ (from the Materials Project, space group P6_3/mcm, with 16 atoms in its primitive cell), went uncalculated, so the energy above the hull may be too low.", "Learned potentials relaxed some other structures of this formula and put them higher, and DFT didn't calculate them, so one may still be lower.", "Spin–orbit coupling takes the ground state's density of states at the Fermi level from 0.73 to 7.49 per eV per atom. So large a change may come from a sharp peak, and is then unreliable."]}, "run_times": {"this_property": ["r²SCAN single point with independent-particle optics (6 atoms, 448 k-points, 67 empty bands): 21 min on 4 vCPUs (AMD EPYC)."]}}